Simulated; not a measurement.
{"formula": "CrF2", "space_group": "P2_1/c", "property": "refractive index and optical absorption", "method": {"name": "r²SCAN+U by independent particles, moved to HSE06's gap, without excitons, local fields, phonons or spin–orbit coupling", "program": "dft", "known_error": "We have no test on magnets, and in our tests on 54 other crystals with direct gaps over 1.2 eV, it missed the refractive index measured below the gap by 3% on average."}, "notes": ["In a magnet one shift for all transitions is crude, and those within an ion's own shell, which colour many such crystals, are missing.", "The onsets share the error of HSE06's gap. In our tests on 44 magnetic insulators of 3d metals, HSE06 missed the measured gap, mostly an edge of absorption, by 0.7 eV on average, and was usually too wide.", "The remaining notes are on the crystal's structure and ground state.", "In our tests on five chlorides and bromides, the gap in r²SCAN with a U was up to 1.5 eV too narrow. We have tested no fluoride, whose gap may be several eV too narrow.", "r²SCAN+U can choose the wrong magnetic order, or give one to a crystal that really has none."], "caution": "The crystal's structure or ground state is in some doubt; see the notes after the results.", "structure": {"cell": {"a": 3.57, "b": 4.679, "c": 5.533, "beta": 122.04}, "sites": [["Cr", "2a", 0, 0, 0], ["F", "4e", 0.2473, 0.1969, 0.7949]], "relaxed_in": "r²SCAN+U (U = 1 eV on Cr)", "starting_structure": "a measured one from the Crystallography Open Database"}, "values": {"refractive_index_at_long_wavelengths": 1.56, "electronic_permittivity": 2.44, "refractive_index_at_589_nm": 1.58, "refractive_index_at_589_nm_by_polarisation": {"nearly perpendicular to the ab plane": 1.58, "along b": 1.58, "at 10° from a": 1.59}, "birefringence_at_long_wavelengths": 0.016, "birefringence_at_589_nm": 0.017, "abbe_number": 34, "onset_of_direct_absorption_at_1_per_μm_eV": 4.01, "onset_above_band_gap_eV": 0.27, "onset_of_direct_absorption_at_10_per_μm_eV": 5.14, "direct_absorption_at_589_nm_per_μm": 0, "efficiency_of_an_ideal_solar_cell_0.5_μm_thick_by_direct_absorption_percent": 0.0}, "measured": ["Measured: refractive index 1.511 (at 589 nm, middle principal value).", "Measured: refractive index 1.525 (at 589 nm, greatest principal value)."], "ground_state": {"method": "r²SCAN+U", "program": "dft", "energy_above_hull_meV_per_atom": 14, "magnetic_order": "ferromagnetic"}, "notes_on_the_results": {"notes": ["Every transition is moved up by 1.89 eV, which makes the least direct gap 3.91 eV, as in HSE06. The band gap in HSE06 is 3.73 eV, and without a phonon or the flip of a spin nothing is absorbed between the two.", "The transition across r²SCAN+U's least direct gap, at Γ, is forbidden or nearly so: its Kane energy 2|p|²/m is under 0.01 eV. No transition at that point up to 3.0 eV higher has a mean Kane energy of 1 eV.", "The polarisations' onsets lie close together: their spread, from where one reaches 1 per μm to where all do, is 0.07 eV.", "Up to 11 eV, the mean ε₂, smoothed, has peaks of 0.70 at 4.4 eV, 0.81 at 5.4 eV and 2.3 at 10.5 eV.", "The remaining notes are on the crystal's structure and ground state.", "The lowest calculated mixture of competing phases rests on the fitted energy of Cr, with which that metal's compounds are usually off by 0.1 eV for each of its atoms, and seldom by over 0.3. Alloys and other metal-rich compounds of Cr are left out in r²SCAN+U, and one of them might lower the mixture."]}, "run_times": {"this_property": ["HSE06 single point with band energies (6 atoms, 90 k-points, bands at 3 k-points, spin-polarised): 15 s on 16 vCPUs (AMD EPYC).", "r²SCAN+U single point with independent-particle optics, 2 runs (6 atoms, 512 k-points, spin-polarised): 48 s (1 k-point for the optics, 20 empty bands) and 8.7 min (28 empty bands) on 4 vCPUs (AMD EPYC).", "Together these used 42 vCPU-minutes."]}}